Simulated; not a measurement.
{"formula": "ErTl3", "space_group": "Pm-3m", "property": "optical response and colour of a metal", "method": {"name": "r²SCAN", "program": "our DFT code", "known_error": "In our tests on 21 metals, its reflectance near 633 nm missed the measured one by 4 percentage points in the median, but by 19 to 28 in copper, TiN and AuAl₂, and in an earlier test by 38 in VN."}, "notes": ["The spectrum is that of independent particles, without local fields or spin–orbit coupling. The free electrons' damping isn't calculated, but taken as 0.1 eV. The transitions between bands are smeared by 0.1 eV, and their lifetimes, which would smooth peaks and dips, are left out.", "A reflectance is a flat surface's at normal incidence, and the colour is that of its mirror reflection in daylight. They and ε are means over polarisations. The film is free-standing and has that mean ε, and the sunlight is AM1.5G. The sphere is far smaller than the wavelength, and a value for a range is a mean over photon energy.", "The 4f electrons of Er are held in the core, so every transition from or to them is missing.", "The lowest plasmon is taken as the first energy at which ε₁ rises through zero with an ε₂ under 2, or under 5 if that zero is sharp. The strongest peak of energy loss can lie far higher. Over 8 eV ε₁ often grazes zero, so the plasmon can be many eV wide, and another zero could have counted. Its energy hasn't been tested against measurement.", "The remaining notes are on the crystal's structure and ground state.", "Er is calculated as trivalent, with its 4f electrons held in the core, so their moment and levels are left out. Its PAW file is pslibrary's, regenerated with an added f projector that was set by agreement with VASP.", "The ground state's values with spin–orbit coupling are our DFT code's without it, plus the changes that VASP finds in r²SCAN, since our DFT code can't add it with our PAW files that hold 4f electrons in the core."], "caution": "The crystal's structure or ground state is in some doubt; see the notes after the results.", "values": {"unscreened_plasma_energy_of_free_electrons_eV": 6.69, "lowest_plasmon_eV": 10.83, "interband_onset_eV": null, "reflectance_percent": {"450 nm": 65, "550 nm": 73, "633 nm": 78, "650 nm": 78}, "permittivity_at_633_nm": {"ε1": -21, "ε2": 17}, "interband_ε2": {"0.5 eV": 145, "0.75 eV": 54, "1 eV": 42, "1.25 eV": 35, "1.5 eV": 26, "2 eV": 15, "3 eV": 9.5, "5 eV": 5.5}, "plasmonic_quality_−ε1/ε2_at_633_nm": 1.2, "colour_CIELAB": {"L*": 89, "a*": 1, "b*": 6, "C*": 6}, "sunlight_absorbed_by_an_opaque_piece_percent": 23, "daylight_through_a_10_nm_film_percent": 24, "absorption_of_a_small_sphere_in_water_um2_per_um3": {"400 to 700 nm": 15, "700 to 1350 nm": 2.6}, "mean_interband_ε2_from_800_to_2500_nm": 50}, "structure": {"cell": {"a": 4.702}, "sites": [["Er", "1a", 0, 0, 0], ["Tl", "3c", 0, 0.5, 0.5]], "relaxed_in": "r²SCAN", "starting_structure": "a measured one from the Crystallography Open Database"}, "ground_state": {"method": "r²SCAN", "program": "our DFT code", "energy_above_hull_meV_per_atom": 0, "magnetic_order_without_4f_moments": "none"}, "notes_on_the_results": {"notes": ["With the transitions between bands, the lowest plasmon lies at 10.83 eV, where the mean ε₁ rises through zero and ε₂, with the free electrons' part, is 0.52.", "The mean ε₂ of the transitions between bands is already over 1 at 0.3 eV, the lowest energy that is looked at, so no onset is given. A clear window, in which it stays under 1 just above the plasmon, is looked for only where the plasmon lies under 5 eV.", "The absorption of a small sphere of it in water has no strong, clear peak between 0.5 and 5 eV, but rises to 86 μm² per μm³ by 5 eV. The sphere's plasmon needs ε₁ near −3.5 and a small ε₂.", "The remaining notes are on the crystal's structure and ground state.", "Learned potentials relaxed some other structures of this formula and put them higher, and DFT didn't calculate them, so one may still be lower."]}, "run_times": {"this_property": ["Our DFT code, r²SCAN single point with independent-particle optics (4 atoms, 9×9×9 k-mesh, 35 empty bands): 1.8 min on 4 vCPUs (AMD EPYC)."]}}